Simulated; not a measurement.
{"formula": "Sc6FeTe2", "space_group": "P-62m", "property": "magnetic moments under pressure", "method": {"name": "r²SCAN, from cells of slightly less and more volume with the shape and atoms relaxed, at 0 K", "program": "dft", "known_error": "In our tests of r²SCAN on three strongly magnetic metals, the net moment's fall with pressure was within 12% of the measured one in two of them, but three times too small in YFe₂, and in 29 crystals whose d ln m/d ln V was 1 or more, another meta-GGA found no magnetic order in half, and typically differed by a factor of two in the rest."}, "notes": ["The values leave out spin–orbit coupling.", "The remaining notes are on the crystal's structure and ground state.", "r²SCAN can give a metal moments that are too large, or that the real one lacks, and can choose the wrong order."], "values": {"log_moment_slope_with_log_volume": 0.99, "hydrostatic_bulk_modulus_GPa": 70.3}, "structure": {"cell": {"a": 7.711, "c": 3.852}, "sites": [["Sc", "3f", 0.3905, 0, 0], ["Sc", "3g", 0.7645, 0, 0.5], ["Fe", "1a", 0, 0, 0], ["Te", "2d", "1/3", "2/3", 0.5]], "relaxed_in": "r²SCAN", "starting_structure": "a calculated one from the Materials Project"}, "ground_state": {"method": "r²SCAN", "program": "dft", "energy_above_hull_meV_per_atom": 0, "magnetic_order": "ferromagnetic"}, "notes_on_the_results": {"notes": ["With 2% less and more volume (steps of 0.02 in ln V), and the shape and atoms relaxed, in the same magnetic order, the pressure changes by +1.47 and −1.35 GPa, which is a bulk modulus of 70.3 GPa. Each 1% of volume changes a by 0.28% and c by 0.44%.", "The integral of the spin density's size, which is 0.47 μB per atom, changes by −2.00% when squeezed and by +1.96% when stretched, so d ln m/d ln V is 0.99. The net moment changes by −0.063 and +0.063 μB per formula unit."]}, "run_times": {"this_property": ["r²SCAN relaxation in a fixed cell, 5 runs (9 atoms, 637 k-points, spin-polarised): from 26 s (1 step) to 65 s (2 steps) on 16 vCPUs, summing to 4.0 min."]}}